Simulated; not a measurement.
{"formula": "Cs2RbPuF6", "space_group": "Fm-3m", "property": "relaxed structure and formation energy", "method": {"name": "r²SCAN+U (U = 1 eV on Pu)", "program": "dft", "known_error": "On 18 oxides and halides of Np and Pu in our tests, each left out of the fit of its elements' energies, it missed measured formation enthalpies by 0.04 eV per atom on average, but, partly against estimated enthalpies, it put some halides 0.05 to 0.27 too low."}, "notes": ["A learned potential took the relaxation's first steps, and DFT finished it. No distortion of lower symmetry was looked for, except any that an order of spins or orbitals brings, so the crystal may be unstable against one.", "The values with spin–orbit coupling rest on a further run, with no atom moved and the spins started along c. All the others leave it out.", "The hull is built from a list of measured and predicted phases of these elements, in the same method. Most of those were relaxed by a learned potential and then loosely by DFT, which in a few left the potential's cell as it was.", "The energies of the metals with a U, and of O₂, F₂ and Cl₂, each have a shift that is fitted to measured formation enthalpies.", "The density takes Pu's mass number as 244.", "The formation energy is relative to bcc Cs, bcc Rb, Pu's fitted energy and F₂'s fitted energy.", "Our list of phases has no other structure of this formula, so none was compared.", "The moments on plutonium are the spins alone, without the orbital moment, which opposes the spin and is usually as large or larger. The real moments on plutonium, and their order, may be quite different, or they may vanish. With five 5f electrons plutonium's real moment is about 1 μB at most, and with six it is zero, so a larger spin here doesn't mean a larger real moment.", "Plutonium has no stable isotope, so this crystal is radioactive.", "The formation energy isn't corrected for spin–orbit coupling.", "In our tests on NpO₂ and PuO₂, the gap in r²SCAN+U was 0.9 to 1.4 eV too narrow (against the measured gaps in McCleskey et al., J. Appl. Phys. 113, 013515, 2013).", "With spin–orbit coupling a gap in r²SCAN+U is usually too narrow, so it needn't be nearer the real one than the gap without.", "r²SCAN+U can choose the wrong magnetic order, or give one to a crystal that really has none."], "caution": "Some of these results are doubtful; see the notes after them.", "structure": {"cell": {"a": 9.864}, "sites": [["Cs", "8c", 0.25, 0.25, 0.25], ["Rb", "4a", 0, 0, 0], ["Pu", "4b", 0.5, 0.5, 0.5], ["F", "24e", 0.2692, 0, 0]], "relaxed_in": "r²SCAN+U (U = 1 eV on Pu)", "before_relaxation": {"source": "a calculated one from the Alexandria database", "space_group": "Fm-3m", "cell": {"a": 9.977}, "sites": [["Cs", "8c", 0.25, 0.25, 0.25], ["Rb", "4a", 0, 0, 0], ["Pu", "4b", 0.5, 0.5, 0.5], ["F", "24e", 0.2709, 0, 0]]}}, "values": {"formation_energy_eV_per_atom": -3.408, "energy_above_hull_meV_per_atom": 37, "band_gap_eV": 2.15, "gap_is_direct": true, "least_direct_gap_eV": 2.15, "density_g_per_cm3": 4.91, "volume_Å3_per_atom": 23.99, "magnetic_order": "ferromagnetic", "kind_of_order_is_decided_in_this_method": false, "net_moment_μB_per_formula_unit": 5.0, "band_gap_with_spin_orbit_eV": 1.65, "dimensions_of_bonding": 3, "is_polar": false, "nearest_neighbours_Å": {"Pu–F": 2.28, "Rb–F": 2.66, "Cs–F": 3.49}, "neighbours": {"Cs": "12 F at 3.49 Å [CsF₁₂ cuboctahedron]", "Rb": "6 F at 2.66 Å [RbF₆ octahedron]", "Pu": "6 F at 2.28 Å [PuF₆ octahedron]", "F": "1 Pu at 2.28 Å, 1 Rb at 2.66 Å and 4 Cs at 3.49 Å"}, "lowest_mixture_of_other_formulas": [{"formula": "Cs2PuF5", "space_group": "Pnma", "share_of_atoms": 0.8, "formation_energy_eV_per_atom": -3.586, "structure_is_from": "Alexandria"}, {"formula": "RbF", "space_group": "Fm-3m", "share_of_atoms": 0.2, "formation_energy_eV_per_atom": -2.881, "structure_is_from": "the Materials Project"}], "energy_above_that_mixture_meV_per_atom": 37}, "notes_on_the_results": {"notes": ["The lowest orders that were compared lie within 1 meV per magnetic atom of each other, so in this method the crystal would order only below about 10 K, if at all, unless other pairs of spins couple more strongly.", "The magnetic order is undecided, since the lowest states are too close to rank with confidence.", "An order of the f orbitals strains the crystal by up to 0.6% and shifts atoms by up to 0.01 Å, which is averaged out in the structure that is given. Before that averaging, Pu has 6 F (4 at 2.26 and 2 at 2.31 Å).", "Occupations of the f shells' natural orbitals, out of 1 for each spin, with U = 1 eV on Pu: Pu, majority 1.00, 0.99 × 4, 0.06 × 2 and minority 0.05 × 2, 0.04, 0.02 × 3, 0.00. These 5f orbitals are found without spin–orbit coupling, which would mix them, so the real states are combinations of them.", "The electrons with a U may settle in several states, and this is the lowest that a search found in this cell. The orbitals with a U have less symmetry than the starting structure, and the atoms were free to follow.", "The band gap is direct, at Γ. Both edges of the gap belong to the majority spin. The valence bands are as high at X, to within 0.01 eV."]}, "run_times": {"relaxation_and_ground_state": ["The learned potential PET-OMat, first guess at the structure, which DFT may not use (10 atoms): 9 s on 4 vCPUs (Intel Xeon).", "r²SCAN+U single point, 16 runs (spin-polarised): from 12 s (10 atoms, 3×3×3 k-mesh, light settings) to 58 s (10 atoms, 75 k-points) on 4 vCPUs (Intel Xeon), summing to 7.9 min.", "r²SCAN+U single point (20 atoms, 100 k-points, spin-polarised): 52 s on 16 vCPUs (Intel Xeon).", "r²SCAN+U search for the lowest filling of the orbitals, 3 runs (10 atoms, 16 k-points, spin-polarised, light settings): 11 to 95 s each on 4 vCPUs (Intel Xeon), summing to 2.5 min.", "r²SCAN+U relaxation (10 atoms, 4×4×4 k-mesh, spin-polarised, 6 steps): 1.7 min on 4 vCPUs (Intel Xeon).", "r²SCAN+U relaxation, 3 runs (10 atoms, spin-polarised): from 17 s (75 k-points, 4 steps) to 66 s (75 k-points, 8 steps) on 16 vCPUs (Intel Xeon), summing to 1.8 min.", "r²SCAN+U single point with band energies (10 atoms, 200 k-points, bands at 34 k-points, spin-polarised): 18 s on 16 vCPUs (Intel Xeon).", "r²SCAN+U single point with band energies, 2 runs (10 atoms, spin-polarised): 24 s (3×3×3 k-mesh, bands at 12 k-points) and 42 s (200 k-points, bands at 16 k-points) on 4 vCPUs (Intel Xeon).", "r²SCAN+U+SOC single point with band energies, 2 runs (10 atoms, 3×3×3 k-mesh): 47 s (bands at 12 k-points) and 97 s (with a search for the band edges over many further k-points) on 16 vCPUs (Intel Xeon).", "Together these used 2.3 vCPU-hours."]}}